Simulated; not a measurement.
{"formula": "C10H18N2O6Zn2", "space_group": "P2_1/c", "property": "effective masses", "method": {"name": "r²SCAN+rVV10 without spin–orbit coupling or phonons, as the bare bands' conductivity masses, averaged over each edge's carriers at 300 K", "program": "The DFT code and BoltzTraP2 26.3.1", "known_error": "In our tests against HSE06 with spin–orbit coupling, r²SCAN's mean masses were 8% off for the electrons of 12 semiconductors and 13% off for the holes of nine, which were mostly too light."}, "notes": ["The layers lie in the bc plane.", "A carrier's mass is the harmonic mean over directions.", "The distance to the next band is the least at one k-point, among the states within 0.1 eV of the edge.", "The remaining notes are on the crystal's structure and ground state.", "The gap in r²SCAN+rVV10 is typically 20 to 30% too narrow, by our tests."], "structure": {"cell": {"a": 7.598, "b": 12.971, "c": 6.431, "beta": 108.49}, "sites": [["N", "4e", 0.1577, 0.0624, 0.1281], ["H", "4e", 0.0403, 0.042, 0.3776], ["H", "4e", 0.1079, 0.5749, 0.7776], ["H", "4e", 0.1891, 0.7484, 0.7326], ["H", "4e", 0.2195, 0.5652, 0.4612], ["H", "4e", 0.2322, 0.0569, 0.8393], ["H", "4e", 0.3403, 0.0923, 0.4408], ["H", "4e", 0.4006, 0.5153, 0.8065], ["H", "4e", 0.3742, 0.6139, 0.1739], ["H", "4e", 0.4887, 0.1114, 0.0507], ["Zn", "4e", 0.0645, 0.2136, 0.1007], ["C", "4e", 0.0431, 0.001, 0.2307], ["C", "4e", 0.1534, 0.0108, 0.9212], ["C", "4e", 0.3502, 0.0644, 0.2845], ["C", "4e", 0.4619, 0.2469, 0.2198], ["C", "4e", 0.4866, 0.1308, 0.2156], ["O", "4e", 0.0579, 0.7299, 0.1819], ["O", "4e", 0.3043, 0.2157, 0.7139], ["O", "4e", 0.4033, 0.6969, 0.7728]], "relaxed_in": "r²SCAN+rVV10", "starting_structure": "a measured one from the Crystallography Open Database"}, "values": {"electron_mass_mₑ": 1.2, "electron_masses_by_direction_mₑ": {"at 15° from c": 0.67, "at 15° from the normal to the bc plane": 1.3, "along b": 6.9}, "electron_mass_within_layers_mₑ": 1.3, "electron_density_of_states_mass_mₑ": 1.6, "effective_density_of_conduction_states_at_300_K_per_cm3": 5.1e+19, "conduction_bottom_at": "Γ", "distance_to_the_next_conduction_band_eV": 0.0, "hole_mass_mₑ": 2.7, "hole_masses_by_direction_mₑ": {"along b": 1.4, "at 6° from a": 3.4, "at 6° from the normal to the ab plane": 9.7}, "hole_mass_within_layers_mₑ": 2.4, "hole_density_of_states_mass_mₑ": 3.4, "effective_density_of_valence_states_at_300_K_per_cm3": 1.5e+20, "valence_top_at": "Γ", "distance_to_the_next_valence_band_eV": 0.0}, "ground_state": {"method": "r²SCAN+rVV10", "program": "dft", "energy_above_hull_meV_per_atom": 108, "magnetic_order": "none"}, "run_times": {"this_property": ["r²SCAN+rVV10 single point with band energies, 6 runs (76 atoms, 20 k-points): from 10 s (bands at 1 k-point) to 85 s (bands at 320 k-points) on 16 vCPUs (AMD EPYC), summing to 4.5 min.", "BoltzTraP2, band interpolation and Boltzmann transport (76 atoms, 12 bands, 499 irreducible k-points): 7 s on 4 vCPUs (AMD EPYC).", "Together these used 73 vCPU-minutes."]}}